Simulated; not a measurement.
{"formula": "Hg2GeO4", "space_group": "Fddd", "property": "surface energy and band edges", "of": {"face": "(0 1 0)", "termination": "2 O, with Hg at 0.32 Å beneath it as cut"}, "method": {"name": "r²SCAN on a slab, with HSE06 for the band edges that are marked so", "program": "dft", "known_error": "In our tests on ten faces, ionisation energies were on average 0.4 eV off in HSE06 and 0.8 in r²SCAN, and up to 1.1 and 1.7 too low (MgO), and seven faces' affinities 0.3 and 0.4 eV off on average, and up to 0.9 and 1.2; the surface energy is untested."}, "notes": ["Layers, chains or molecules can stay where the learned potential left them, with forces under the limit, so the outer atoms' moves are unsure.", "The cut breaks only long contacts, 20.8 Hg–O (2.69 to 2.74 Å) per nm², for the two new faces together.", "The slab is bare and stoichiometric. A learned potential (PET-OMat) chose its cut and starting positions, from which r²SCAN relaxed it, with its middle held. A reconstruction may have been missed.", "The values leave out spin–orbit coupling.", "The remaining notes are on the crystal's structure and ground state.", "The gap in r²SCAN is typically 20 to 30% too narrow, by our tests."], "values": {"surface_energy_J_per_m2": 0.36, "ionisation_energy_eV": 7.33, "electron_affinity_eV": 5.75, "ionisation_energy_hse06_eV": 7.99, "electron_affinity_hse06_eV": 5.51, "gap_at_face_eV": 1.58, "tensile_surface_stress_averaged_over_directions_N_per_m": 1.0, "outer_atoms_move_out_from_slab_middle_A": {"O": 0.02}}, "structure": {"origin_choice": 2, "cell": {"a": 6.686, "b": 10.81, "c": 11.49}, "sites": [["Hg", "16f", 0.125, 0.4481, 0.125], ["Ge", "8a", 0.125, 0.125, 0.125], ["O", "32h", 0.0191, 0.272, 0.4589]], "relaxed_in": "r²SCAN", "starting_structure": "a measured one from the Crystallography Open Database", "slab": {"atoms": 42, "thickness_A": 16.2, "surface_cell": {"a": 6.65, "b": 6.65, "gamma": 119.6}}}, "ground_state": {"method": "r²SCAN", "program": "dft", "energy_above_hull_meV_per_atom": 2, "magnetic_order": "none"}, "run_times": {"this_property": ["The learned potential PET-OMat, first guess at the structure, which DFT may not use (14 atoms): 10 s on 4 vCPUs (AMD EPYC).", "The learned potential PET-OMat, screening and relaxations of candidate slabs, 3 runs (at most 128 atoms): from 93 s (1 face) to 7.3 min (13 faces) on 16 vCPUs (Intel Xeon), summing to 11 min.", "r²SCAN relaxation in a fixed cell, 8 runs (9 k-points, cell with vacuum): from 13 s (28 atoms, 5 steps) to 44 s (84 atoms, 7 steps) on 16 vCPUs (AMD EPYC), summing to 3.4 min.", "r²SCAN single point, 8 runs: from 7 s (14 atoms, 80 k-points) to 34 s (56 atoms, 4 k-points, cell with vacuum) on 4 vCPUs (AMD EPYC), summing to 2.4 min.", "r²SCAN single point, 7 runs (cell with vacuum): from 15 s (56 atoms, 9 k-points) to 38 s (56 atoms, 16 k-points) on 16 vCPUs (AMD EPYC), summing to 2.8 min.", "r²SCAN single point with band energies, 4 runs (bands at 20 k-points, cell with vacuum): from 26 s (42 atoms, 16 k-points) to 62 s (84 atoms, 9 k-points) on 16 vCPUs (AMD EPYC), summing to 3.1 min.", "r²SCAN single point with band energies, 2 runs (14 atoms, bands at 1 k-point): 7 s (45 k-points) and 7 s (32 k-points) on 4 vCPUs (AMD EPYC).", "HSE06 single point with band energies (14 atoms, 45 k-points, bands at 3 k-points): 19 s on 16 vCPUs (AMD EPYC).", "HSE06 single point, 4 runs (4 k-points, cell with vacuum): from 13 s (28 atoms) to 79 s (56 atoms) on 16 vCPUs (AMD EPYC), summing to 2.5 min.", "Together these used 6.3 vCPU-hours.", "These runs were for 4 cuts of its faces together."]}}